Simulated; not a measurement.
{"formula": "Ru2MnSi", "space_group": "Fm-3m", "property": "the formation energy and the cohesive energy", "method": {"name": "the RPA on formation and cohesion, starting from the crystal as relaxed in r²SCAN", "program": "VASP 6.6.1", "as_run": ["VASP calculated the energy by the RPA, with exact exchange, on r²SCAN's orbitals, for the structure that r²SCAN relaxed, and moved no atom."], "by_quantity": ["formation energy: RPA; from α-Mn", "cohesive energy: RPA"], "in_general": "Exact exchange plus correlation in the random-phase approximation (RPA), on r²SCAN's orbitals, for the relaxed crystal, its elements and most free atoms, without vibrations. It takes metals and magnets. In our tests it missed 41 measured formation enthalpies by 0.05 eV per atom on average, and r²SCAN by 0.07. Twelve light insulators' cohesive energies were 0.1 to 0.4 eV per atom below the measurements in Goldzak et al. (2022). VASP gives the exchange and correlation energies. In a second check, our DFT code repeats them for the crystal and most elements, but no free atom. Our own scripts combine and extrapolate runs with several cutoffs, k-meshes, boxes and frozen cores.", "caveats": ["In our two tests on magnetic alloys the RPA was no surer than r²SCAN: both came within 0.02 eV per atom of CoPt's measured formation enthalpy, and bound FePt about 0.1 too strongly.", "The error is judged from the changes with the k-mesh and from tests against a second program. The cohesive energy's error also has an allowance for the free atoms, which is largest, and partly a guess, for an open d shell. Both errors leave out the RPA's own error.", "The RPA's orbitals, r²SCAN's and not PBEsol's, were chosen here partly because they matched measured energies and volumes slightly better, in tests that may have included this crystal."]}, "notes": ["VASP calculated the energy by the RPA, with exact exchange, on r²SCAN's orbitals, for the structure that r²SCAN relaxed, and moved no atom.", "In our two tests on magnetic alloys the RPA was no surer than r²SCAN: both came within 0.02 eV per atom of CoPt's measured formation enthalpy, and bound FePt about 0.1 too strongly.", "Each code has its own such shift, which cancels in a formation energy as far as the atoms keep their elements' moments.", "The exact exchange has a correction for the frozen outer core of Si, from separate runs with and without those shells in the valence.", "The error is judged from the changes with the k-mesh and from tests against a second program. The cohesive energy's error also has an allowance for the free atoms, which is largest, and partly a guess, for an open d shell. Both errors leave out the RPA's own error. The calculations went as far as 64 k-points for Ru₂MnSi, with reduced cutoffs on the finest mesh."], "values": {"formation_energy_by_the_RPA_in_eV_per_atom": "-0.47 (from α-Mn)", "cohesive_energy_by_the_RPA_in_eV_per_atom": 5.49}, "structure": {"cell": {"a": 5.883}, "sites": [["Ru", "8c", 0.25, 0.25, 0.25], ["Mn", "4a", 0, 0, 0], ["Si", "4b", 0.5, 0.5, 0.5]], "relaxed_in": "r²SCAN", "starting_structure": "a calculated one from the Materials Cloud three-dimensional crystals database, as copied in the data set Massive Atomic Diversity"}, "notes_on_the_results": {"notes": ["Formation energy by the RPA: −0.47 ± 0.04 eV per atom, from hcp Ru (space group P6_3/mmc), α-Mn (space group I-43m) and Si (space group Fd-3m), whose energies were found beforehand. That form of Mn is over our size limit for this set-up of the RPA, so its energy is taken as that of antiferromagnetic γ-Mn (space group I4/mmm), less the 64 meV per atom by which PBE puts that above it. r²SCAN makes the moments of metallic Mn too large, so the magnetic part of its energy is the RPA's on PBEsol's orbitals, which in VASP lowers the metal's energy by 0.03 eV for each Mn atom. Solid Ru and Si are as r²SCAN+rVV10 relaxed them, and Mn as PBE did.", "r²SCAN itself gives a formation energy of −0.570 eV per atom, from antiferromagnetic δ-Mn (space group Im-3m, lower in r²SCAN than its usual form). From the RPA's forms of the elements it would give about −0.60.", "Cohesive energy by the RPA: 5.49 ± 0.14 eV per atom, from free atoms, without zero-point motion. For comparison, it gives 6.6 ± 0.3 for hcp Ru, 2.46 for α-Mn and 4.46 for Si, in eV per atom.", "r²SCAN itself gives a cohesive energy of 5.69 eV per atom.", "Ru₂MnSi was run with spin, in the magnetic order that it was relaxed in, and r²SCAN's orbitals give it up to 3.2 μB on an atom.", "The energy of Ru₂MnSi is lowered by an estimated 0.01 eV per atom, in step with its pure elements' when their magnetism is taken from PBEsol's orbitals, which give truer moments."], "on_the_method": {"uncertainty_of_the_calculation": {"formation energy": "0.04 eV per atom", "cohesive energy": "0.14 eV per atom"}}}, "run_times": {"this_calculation": ["Choice of k-meshes: 1 s on 4 vCPUs (Intel Xeon).", "VASP, r²SCAN ground state, 2 runs (8 atoms, spin-polarised): 35 s (2×2×2 k-mesh) and 86 min (18×18×18 k-mesh) on 16 vCPUs.", "VASP, RPA@r²SCAN total energy with its ground state (8 atoms, 2×2×2 k-mesh, 460 eV cutoff, all bands, 307 eV response cutoff, spin-polarised): 22 min on 32 vCPUs (Intel Xeon).", "VASP, EXX@r²SCAN energy with its ground state, 2 runs (8 atoms, 3×3×3 k-mesh, spin-polarised): 3.7 to 4.8 min each on 16 vCPUs.", "VASP, RPA@r²SCAN total energy at reduced cutoffs with its ground state (8 atoms, 2×2×2 k-mesh, 380 eV cutoff, bands to 220 eV, 150 eV response cutoff, spin-polarised): 3.9 min on 16 vCPUs (Intel Xeon).", "VASP, RPA@r²SCAN total energy at reduced cutoffs with its ground state, 2 runs (8 atoms, 380 eV cutoff, bands to 220 eV, 150 eV response cutoff, spin-polarised): 9.6 min (3×3×3 k-mesh) and 52 min (4×4×4 k-mesh) on 32 vCPUs (AMD EPYC).", "Together these used 71 vCPU-hours."]}}